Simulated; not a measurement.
{"formula": "PaNS", "space_group": "P4/nmm", "property": "band gap", "method": {"name": "HSE06, without phonons or spin–orbit coupling, but for the values that name the coupling", "program": "dft", "known_error": "In our three tests on gaps that end in an empty f level, HSE06 without spin–orbit coupling lay 0 to 1.1 eV above the measured optical gap."}, "notes": ["The change that spin–orbit coupling makes to the gap is from HSE06 made self-consistent with it.", "The remaining notes are on the crystal's structure and ground state.", "Few compounds of Pa have been made, so a missing competing phase is likelier than usual.", "The ground state's two gaps alone don't show whether spin–orbit coupling has inverted the bands."], "caution": "Some of these results are doubtful; see the notes after them.", "structure": {"origin_choice": 2, "cell": {"a": 3.839, "c": 6.673}, "sites": [["Pa", "2c", 0.25, 0.25, 0.1854], ["N", "2a", 0.75, 0.25, 0], ["S", "2c", 0.25, 0.25, 0.6317]], "relaxed_in": "r²SCAN", "starting_structure": "a calculated one from the Open Quantum Materials Database"}, "values": {"band_gap_eV": 0.65, "gap_type": "direct", "valence_top_at": "Γ", "conduction_bottom_at": "Γ", "least_direct_gap_eV": 0.65, "band_gap_with_spin_orbit_eV": 0.48, "least_direct_gap_with_spin_orbit_eV": 0.48}, "ground_state": {"method": "r²SCAN", "program": "dft", "energy_above_hull_meV_per_atom": 0, "band_gap_eV": 0.24, "band_gap_with_spin_orbit_eV": 0.12, "magnetic_order": "none"}, "notes_on_the_results": {"notes": ["In so narrow a gap the coupling may have inverted the bands, which this calculation doesn't check."]}, "run_times": {"this_property": ["HSE06 single point with band energies, 2 runs (6 atoms, 144 k-points): 26 s (bands at 1 k-point) and 53 s (bands at 3 k-points) on 16 vCPUs (Intel Xeon).", "HSE06 single point (6 atoms, 144 k-points): 18 s on 16 vCPUs (Intel Xeon).", "HSE06+SOC single point (6 atoms, 144 k-points): 1.7 min on 16 vCPUs (Intel Xeon).", "HSE06+SOC single point with band energies (6 atoms, 144 k-points, bands at 3 k-points): 3.9 min on 16 vCPUs (Intel Xeon).", "Together these used 1.9 vCPU-hours."]}}